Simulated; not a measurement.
{"formula": "CoCrTeO6", "space_group": "P-31c", "property": "a calculation that gave no result", "of": {"calculation": "magnetocrystalline anisotropy", "settings": {"functional": "r2SCAN", "self-consistent": false}}, "method": {"name": "magnetocrystalline anisotropy, for the crystal as relaxed in r²SCAN+U (U = 2.3 eV on Co and 1 eV on Cr)", "program": "dft"}, "notes": ["The remaining notes are on the crystal's structure and ground state.", "r²SCAN+U can choose the wrong magnetic order, or give one to a crystal that really has none."], "caution": "The crystal's structure or ground state is in some doubt; see the notes after the results.", "structure": {"cell": {"a": 5.023, "c": 8.816}, "sites": [["Co", "2b", 0, 0, 0], ["Cr", "2c", "1/3", "2/3", 0.25], ["Te", "2d", "2/3", "1/3", 0.25], ["O", "12i", -0.001, 0.352, 0.633]], "relaxed_in": "r²SCAN+U (U = 2.3 eV on Co and 1 eV on Cr)", "starting_structure": "a calculated one from the Alexandria database"}, "ground_state": {"method": "r²SCAN+U", "program": "dft", "energy_above_hull_meV_per_atom": 72, "magnetic_order": "ferrimagnetic"}, "notes_on_the_results": {"notes": ["The anisotropy is not settled, since the spins' response to spin–orbit coupling comes out unstable. An unstable response may be the method's fault, or the calculated collinear order may be no minimum.", "The remaining notes are on the crystal's structure and ground state.", "The Co and Cr ions lie on a symmetry axis and, by a rough count from the net moment, may have their d level partly filled, and no run started from a Jahn–Teller distortion that alternates from ion to ion. So r²SCAN+U could have missed a gap that needs such a distortion, or an order of the orbitals or charges.", "The crystal comes out as a metal with its U, which suits insulators: a U favours moments, and an order of charges or orbitals that would open a gap can be missed."]}, "run_times": {"this_calculation": ["r²SCAN single point with force-theorem magnetic anisotropy, stopped by an error, 3 runs (18 atoms, 320 k-points, spin-polarised): 41 to 97 s each on 16 vCPUs (AMD EPYC), summing to 3.1 min."]}}